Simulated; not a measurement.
{"material": "amorphous H₃₁B₂₇C₂₃N₁₉ at 2.721 g/cm³", "nominal_atomic_percent": {"B": 27.0, "C": 23.0, "H": 31.0, "N": 19.0}, "how_its_cells_were_made": "Learned potentials (NEPs) cooled 6 melts of about 128 atoms (starting temperature 4000 K) at 140 to 560 K/ps, at the stated density. Of several coolings of each, the amorphous one of lowest energy was annealed by the learned potential PET-MAD. The amorphous ones were 6 from NEP89. VASP, in r²SCAN+rVV10 without spin, then relaxed each glass's atoms at 0 K. Springs hindered gas molecules from forming while it was hot, and where there is Si they also hinder any O from bonding to C or H. The density is an input. So fast a quench leaves far more dangling bonds than a real film has, and the composition may really crystallise or unmix.", "cells": 6, "density": {"method": "It's an input.", "g_per_cm3": 2.72}, "pressure": {"method": "The static pressure at that density, in r²SCAN+rVV10 by our DFT code.", "known_error": "It was within 1.5 GPa of VASP's in 19 films. It depends on the quench, and isn't a prediction of a deposited film's stress.", "caution": "Some of these results are doubtful; see the notes after them.", "gpa": 32.7, "notes_on_the_results": {"caution": ["At this density the quenched network is strongly compressed, so the values below aren't those of a film that is free of stress."]}}, "thermal_conductivity": {"method": "Calculated by the harmonic theory of Allen and Feldman, in r²SCAN+rVV10 without spin, by our plane-wave PAW DFT code. That relaxed each cell's atoms again at its volume, to 0.003 eV/Å, and found its force constants by perturbation theory, at 500 eV and the k-point (¼, ¼, ¼). They were interpolated to 4×4×4 wavevectors, with the long-ranged forces of the Born charges. Those forces are left out in cell 2, where the filled and empty levels at that k-point, which may be a defect's, lie within 0.5 eV, and the levels there are smeared by 0.05 eV. A mode's diffusivity sums its couplings to the others by the heat flux, and we gave that sum's delta function a Gaussian's standard deviation of 2.6 meV, which is four spacings of the lower half of the modes. The modes have Bose–Einstein statistics, and the structure is frozen at every temperature. Anharmonicity, the long free paths of sound waves, any electrons' heat and a film's interfaces are left out.", "known_error": "It failed its check, and can read far too low. For 17 films of silicon nitride, silicon and carbon at room temperature, it gave a median 0.7 of the measured value, and 0.4 to 1.0 for eight in ten. It told them apart no better than one constant does. Hydrogenated silicon came out at a third of the measured value, and a bulk diamond-like carbon at under a tenth. Three carbon films read 0.8 to 1.5 at room temperature, and 0.4 to 0.9 at 100 K.", "numerical_tests": "In tests on ten networks' cells, more k-points moved the value at 300 K by 1% or less, and the Born charges' forces by up to 3%. Twice the atoms raised silicon's by 11%. VASP's force constants, with our own sum, agreed within about 1% in one cell.", "cautions": ["Some of these results are doubtful; see the notes after them."], "at_300_k_w_per_m_k": 1.72, "its_standard_error_over_the_cells": 0.03, "by_cell_at_300_k_w_per_m_k": {"1": 1.85, "2": 1.71, "3": 1.7, "4": 1.66, "5": 1.77, "6": 1.65}, "thermal_diffusivity_at_300_k_mm2_per_s": 0.743, "by_temperature_w_per_m_k": {"100 K": 0.439, "150 K": 0.809, "200 K": 1.16, "250 K": 1.47, "300 K": 1.72, "400 K": 2.11, "500 K": 2.37, "600 K": 2.54}, "notes_on_the_results": {"cautions": ["In cells 1, 2 and 3, halving or doubling the Gaussian changes the value at 300 K by 10 to 15%.", "In every cell, halving or doubling the Gaussian changes the value at 100 K by 23 to 42%."]}}, "minimum_thermal_conductivity": {"method": "Cahill and Pohl's formula, for comparison, with the speeds of sound from Voigt's averages of VASP's r²SCAN+rVV10 elastic constants. For those a learned potential proposed how the ions follow a strain.", "known_error": "For 17 films, the value at 300 K was a median 0.75 of the measured one, and 0.55 to 1.5 for eight in ten. It told them apart no better than one constant does.", "longitudinal_and_transverse_speeds_km_per_s": [13.6, 7.7], "at_300_k_w_per_m_k": 2.0, "at_high_temperature_w_per_m_k": 5.3}, "thermodynamics": {"method": "Our harmonic sums over the same r²SCAN+rVV10 modes of our DFT code, at constant volume.", "known_error": "They weren't checked against measurements. They leave out anharmonicity, expansion, the glass transition and the configurational entropy.", "heat_capacity_j_per_g_k": {"100 K": 0.108, "150 K": 0.262, "200 K": 0.448, "250 K": 0.65, "300 K": 0.853, "400 K": 1.22, "500 K": 1.53, "600 K": 1.76}, "vibrational_entropy_at_300_k_j_per_k_and_mole_of_atoms": 4.07, "zero_point_energy_mev_per_atom": 210.0}, "vibrations": {"method": "Our sums over the same harmonic r²SCAN+rVV10 modes and Allen–Feldman diffusivities of our DFT code, with the cells pooled. A participation ratio is 1 where all atoms share a mode's energy equally.", "known_error": "They weren't checked against measurements. In four cells of various glasses, VASP's wavenumbers agreed within about 5 cm⁻¹ (root mean square). So small a cell describes the lowest band poorly, and overstates a localised mode's participation ratio.", "columns": ["per cent of the modes", "their mean diffusivity in mm²/s", "per cent of the conductivity at 300 K", "their mean participation ratio at Γ", "per cent of the infrared intensity at Γ, by the Born charges of cells 1, 3, 4, 5 and 6"], "by_wavenumber_per_cm": {"0 to 200": [1.5, 2.463, 16.6, 0.21, 0.4], "200 to 400": [8.3, 1.058, 33.6, 0.39, 2.1], "400 to 600": [13.1, 0.738, 27.9, 0.41, 4.4], "600 to 800": [13.5, 0.525, 13.9, 0.4, 6.7], "800 to 1000": [13.0, 0.313, 4.8, 0.36, 11.2], "1000 to 1200": [16.7, 0.21, 2.3, 0.33, 19.3], "1200 to 1400": [15.3, 0.14, 0.8, 0.24, 21.4], "1400 to 1600": [6.7, 0.054, 0.1, 0.08, 8.7], "1600 to 1800": [1.5, 0.017, 0.0, 0.03, 2.9], "1800 to 2000": [0.2, 0.009, 0.0, 0.01, 1.5], "2000 to 2200": [0.2, 0.002, 0.0, 0.01, 0.5], "2200 to 2400": [0.6, 0.004, 0.0, 0.01, 2.0], "2400 to 2600": [0.5, 0.017, 0.0, 0.01, 3.6], "2600 to 2800": [0.7, 0.004, 0.0, 0.01, 2.6], "2800 to 3000": [0.7, 0.003, 0.0, 0.01, 1.6], "3000 to 3200": [2.5, 0.002, 0.0, 0.01, 3.5], "3200 to 3400": [2.7, 0.003, 0.0, 0.01, 4.2], "3400 to 3600": [1.9, 0.002, 0.0, 0.01, 3.0], "3600 to 3800": [0.2, 0.0, 0.0, 0.01, 0.5]}}, "dielectric_response": {"method": "Perturbation theory in r²SCAN+rVV10 by our DFT code, on a shifted 2×2×2 mesh, with the ions' part from the harmonic modes at Γ. One soft mode can dominate that part in a cell, so these are medians over cells 1, 3, 4, 5 and 6.", "known_error": "These weren't checked against measurements, and defect levels in a quenched cell's gap can inflate them. In 16 cells the electronic constant was a median 7% above that of a method in VASP, and the static one 11%.", "electronic_dielectric_constant": 5.64, "static_dielectric_constant": 8.24, "mean_born_charges_e": {"B": 1.64, "C": -0.5, "H": 0.05, "N": -1.9}}, "run_times": ["r²SCAN+rVV10 relaxation, perturbation theory with a field and Allen–Feldman sums in our DFT code, 5 runs (127 to 130 atoms): 470 to 536 s each on 16 vCPUs (AMD EPYC).", "r²SCAN+rVV10 relaxation, perturbation theory and Allen–Feldman sums in our DFT code (127 atoms): 415 s on 16 vCPUs (AMD EPYC)."]}